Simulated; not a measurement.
{"material": "amorphous Si₃₈Ba₂₈Pb₂₂Te₁₂ oxide", "family": "optical oxide films and glasses", "design": {"base": "Si", "second": "Pb", "second_percent": 22, "third": "Ba", "third_percent": 28, "fourth": "Te", "fourth_percent": 12}, "nominal_atomic_percent": {"Ba": 11.2, "O": 60.0, "Pb": 8.8, "Si": 15.2, "Te": 4.8}, "method": "One cell of this glass, which learned potentials quenched from the melt and DFT then relaxed. One cell's values scatter about the glass's. Springs kept the hot anions from pairing. So fast a quench leaves more disorder than a real glass has, and the composition may really crystallise or unmix. VASP then calculated the cells in r²SCAN+rVV10 at one k-point, without spin. A learned potential proposes how the ions follow a strain or a field, and directions in which it slides are pinned. That can leave one cell's modulus a fifth too high. The moduli are Voigt's averages, an upper bound. Neighbours are counted within 1.32 times the cation's usual distance to its three nearest anions, and their means are over the cations. The mean bond length averages each kind of bond's median. The formation energy is from the elements' crystals and molecules, with no correction. The electrons' responses are plain r²SCAN's. The spectrum is of independent electrons on a finer mesh, with the empty bands raised by HSE06's shift. Tauc's line is fitted where α is 30,000 to 200,000 per cm, and no gap is given where it ends well below the cells' lowest transitions. The index is at 633 nm, from ε∞ in a finite field, with that spectrum's dispersion.", "check_against_measurements": {"summary": "Against measurements on dense films and bulk glasses of oxides and oxynitrides, this method's mean error, and its root-mean-square error in a change, were: density 1% low and 5% (45 cases); Young's modulus 18% low and 21% (29 cases); index 1% high and 3% (34 cases); dielectric constant κ 3% low and 37% (76 cases); Tauc gap 13% low and 23% (31 cases, and 1 with no value). Over amorphous materials of all sorts, they were 1% high and 2% for 50 bond lengths, and 1% high and 13% for 53 coordination numbers. No formation energy or thermal conductivity was compared.", "properties": {"density": {"bar": "met", "least_change_taken_as_resolved": "12%"}, "Young's modulus": {"bar": "missed, with an error in a change of 21% (23% among films), against a bar of 11% and 64% for predicting no change", "least_change_taken_as_resolved": "26%"}, "refractive index": {"bar": "missed, with an error in a change of 4.1% among films, against a bar of 3.5% and 19% for predicting no change", "least_change_taken_as_resolved": "7%"}, "dielectric constant κ": {"bar": "missed, with an error in a change of 37% (45% among films), against a bar of 15% and 90% for predicting no change", "least_change_taken_as_resolved": "57%"}, "Tauc gap": {"bar": "missed, with an error in a change of 23%, against a bar of 9% and 39% for predicting no change", "least_change_taken_as_resolved": "26%"}, "mean bond length": {"bar": "missed, with an error in a change of 2.7% among films, against a bar of 2% and 22% for predicting no change", "least_change_taken_as_resolved": "4%"}, "mean coordination number": {"bar": "missed, with an error in a change of 13% (15% among films), against a bar of 10% and 69% for predicting no change", "least_change_taken_as_resolved": "17%"}}}, "atoms_in_the_cell": {"Ba": 11, "O": 59, "Pb": 8, "Si": 15, "Te": 5}, "density_g_per_cm3": 4.99, "youngs_modulus_gpa": 37.744, "mean_coordination": 5.205, "mean_bond_length_angstrom": 2.306, "formation_energy_ev_per_atom": -2.556, "static_dielectric_constant": 12.005, "refractive_index": 1.818, "tauc_gap_ev": 4.24, "bulk_modulus_gpa": 25.873, "shear_modulus_gpa": 15.015, "electronic_dielectric_constant": 3.191, "hse06_gap_between_levels_at_gamma_ev": 4.032, "failures": [], "structure_from_the_learned_potential": {"cubic_cell_side_angstrom": 12.071, "positions_angstrom": {"Ba": [[6.668, 7.814, 0.785], [5.984, 4.965, 8.642], [8.837, 3.475, 5.832], [3.964, 10.061, 3.867], [9.969, 10.61, 6.342], [4.675, 3.869, 12.006], [10.343, 5.751, 2.946], [0.054, 9.264, 1.98], [3.734, 1.908, 2.999], [1.256, 7.672, 9.058], [5.465, 9.326, 8.208]], "O": [[1.205, 0.173, 10.129], [4.416, 1.151, 0.539], [11.038, 3.121, 7.094], [3.77, 3.025, 5.531], [6.452, 9.553, 2.718], [11.57, 8.297, 5.472], [9.179, 7.766, 6.04], [11.402, 6.376, 10.992], [6.451, 4.996, 1.571], [3.614, 7.972, 1.797], [11.704, 3.881, 1.754], [3.899, 10.676, 6.467], [6.557, 7.501, 6.27], [5.048, 5.395, 5.858], [11.944, 11.91, 1.677], [6.711, 2.196, 0.912], [7.288, 3.763, 10.73], [1.996, 0.018, 3.543], [6.231, 3.147, 6.544], [6.575, 6.261, 3.885], [1.643, 9.232, 6.658], [10.115, 7.557, 1.075], [0.828, 6.41, 2.026], [1.692, 8.555, 3.999], [8.588, 0.895, 6.094], [9.147, 1.851, 11.667], [6.582, 11.577, 0.961], [1.554, 11.664, 7.472], [11.41, 0.654, 8.163], [7.834, 7.872, 8.371], [11.0, 7.19, 7.854], [11.447, 2.787, 9.725], [4.053, 7.146, 9.015], [3.93, 3.503, 8.986], [8.157, 5.549, 7.195], [10.364, 11.586, 10.861], [2.926, 9.966, 8.86], [2.557, 4.046, 1.625], [5.627, 0.142, 3.5], [6.997, 9.152, 10.474], [11.449, 11.017, 4.253], [4.401, 8.614, 11.375], [7.184, 11.306, 7.787], [1.607, 6.735, 5.92], [10.856, 5.699, 5.56], [5.708, 3.773, 3.906], [6.268, 0.703, 10.718], [2.789, 6.879, 11.446], [11.132, 8.993, 11.179], [4.475, 7.732, 4.722], [2.008, 9.432, 0.139], [7.377, 10.739, 5.077], [1.359, 2.394, 8.029], [5.405, 6.149, 11.067], [9.004, 7.462, 10.738], [9.389, 9.697, 9.322], [0.779, 5.16, 8.464], [11.861, 10.315, 8.992], [8.29, 4.294, 3.403]], "Pb": [[1.846, 3.754, 9.802], [3.064, 11.152, 10.927], [0.864, 4.556, 6.26], [10.589, 5.188, 9.116], [3.688, 1.846, 7.553], [11.492, 1.347, 11.727], [2.839, 6.511, 3.495], [8.236, 0.623, 9.757]], "Si": [[2.59, 10.404, 7.319], [5.639, 6.754, 5.134], [11.788, 2.277, 8.221], [8.273, 8.571, 9.778], [5.198, 3.783, 5.499], [1.163, 8.203, 5.48], [6.792, 4.789, 3.126], [5.958, 0.813, 0.223], [4.248, 7.121, 10.58], [10.698, 10.196, 10.168], [10.709, 7.131, 6.284], [7.994, 7.096, 6.943], [10.434, 7.512, 11.578], [0.544, 11.773, 8.74], [3.093, 8.262, 0.325]], "Te": [[8.149, 3.319, 0.237], [6.865, 0.151, 6.167], [0.165, 0.435, 3.435], [0.99, 4.863, 0.916], [7.136, 11.272, 2.861]]}}, "structure_relaxed_by_dft": {"cubic_cell_side_angstrom": 11.984, "positions_angstrom": {"Ba": [[6.587, 7.708, 0.748], [5.954, 4.935, 8.609], [8.79, 3.432, 5.801], [3.936, 9.991, 3.729], [9.911, 10.445, 6.425], [4.61, 3.716, 11.866], [10.214, 5.767, 2.92], [11.961, 9.301, 1.956], [3.737, 1.854, 3.015], [1.204, 7.69, 8.954], [5.378, 9.216, 8.034]], "O": [[1.339, 0.231, 10.051], [4.429, 0.947, 0.593], [10.967, 3.121, 7.06], [3.74, 2.896, 5.574], [6.459, 9.409, 2.738], [11.465, 8.172, 5.198], [9.087, 7.598, 5.764], [11.332, 6.282, 10.909], [6.341, 4.876, 1.553], [3.691, 7.898, 1.745], [11.539, 3.822, 1.78], [3.822, 10.627, 6.299], [6.483, 7.369, 6.249], [4.926, 5.318, 5.838], [11.654, 11.98, 1.82], [6.679, 2.135, 0.944], [7.243, 3.711, 10.692], [1.927, 0.028, 3.492], [6.219, 3.133, 6.553], [6.404, 6.198, 3.838], [1.536, 9.193, 6.492], [9.941, 7.502, 1.017], [0.803, 6.319, 2.02], [1.702, 8.52, 3.824], [8.555, 0.851, 6.119], [9.133, 1.87, 11.661], [6.722, 11.421, 0.998], [1.495, 11.614, 7.359], [11.333, 0.706, 8.22], [7.96, 8.067, 8.111], [10.898, 7.284, 7.667], [11.418, 2.916, 9.692], [3.961, 7.048, 8.913], [3.962, 3.407, 9.037], [8.163, 5.542, 7.241], [10.431, 11.537, 10.974], [2.867, 9.876, 8.687], [2.472, 3.913, 1.629], [5.716, 0.116, 3.483], [6.869, 8.966, 10.307], [11.369, 10.944, 4.346], [4.345, 8.568, 11.236], [7.016, 11.303, 7.824], [1.615, 6.678, 5.713], [10.806, 5.574, 5.502], [5.636, 3.686, 3.918], [6.278, 0.629, 10.68], [2.674, 6.895, 11.354], [11.11, 8.901, 11.105], [4.37, 7.712, 4.771], [2.037, 9.484, 0.236], [7.335, 10.602, 5.156], [1.384, 2.427, 7.992], [5.261, 6.055, 11.013], [8.991, 7.413, 10.511], [9.298, 9.808, 9.396], [0.78, 5.204, 8.266], [11.807, 10.288, 8.987], [8.198, 4.285, 3.4]], "Pb": [[1.833, 3.901, 9.704], [3.2, 11.112, 10.81], [0.899, 4.491, 6.119], [10.491, 5.176, 8.963], [3.656, 1.751, 7.619], [11.451, 1.428, 11.785], [2.849, 6.433, 3.408], [8.228, 0.63, 9.707]], "Si": [[2.517, 10.342, 7.159], [5.513, 6.685, 5.123], [11.728, 2.317, 8.211], [8.23, 8.57, 9.637], [5.139, 3.706, 5.516], [1.146, 8.149, 5.292], [6.683, 4.723, 3.116], [6.0, 0.71, 0.284], [4.144, 7.056, 10.485], [10.679, 10.183, 10.196], [10.636, 7.057, 6.106], [7.975, 7.058, 6.834], [10.357, 7.434, 11.453], [0.594, 11.737, 8.712], [3.067, 8.254, 0.322]], "Te": [[8.088, 3.306, 0.301], [6.817, 0.155, 6.154], [0.115, 0.487, 3.571], [0.926, 4.767, 0.926], [7.193, 11.095, 2.906]]}}, "run_times": ["melt and quench on the learned potential PET-MAD-S 1.6 (with VASP's single points, to correct its pressure), 5 runs (97 to 100 atoms): 6,519 to 19,720 s each on 4 vCPUs (Intel Xeon).", "r²SCAN+rVV10 relaxation in VASP, 6 runs (97 to 100 atoms): 427 to 1,827 s each on 16 vCPUs (AMD EPYC, Intel Xeon).", "r²SCAN response to a field in VASP, 4 runs (97 to 100 atoms): 1,502 to 2,078 s each on 16 vCPUs (AMD EPYC).", "r²SCAN+rVV10 force constants in VASP, 3 runs (97 to 100 atoms): 610 to 1,452 s each on 16 vCPUs (AMD EPYC, Intel Xeon).", "r²SCAN+rVV10 elastic constants in VASP, 6 runs (97 to 100 atoms): 884 to 1,965 s each on 16 vCPUs (AMD EPYC).", "HSE06 levels in VASP, 4 runs (97 to 100 atoms): 234 to 389 s each on 16 vCPUs (AMD EPYC).", "r²SCAN optical spectrum in VASP, 4 runs (97 to 100 atoms): 706 to 802 s each on 16 vCPUs (AMD EPYC, Intel Xeon).", "r²SCAN response to a field in VASP (again, by damped steps, as the Born charges had missed their sum rule), with no result: 4,064 s on 16 vCPUs (AMD EPYC).", "r²SCAN response to a field in VASP (again, by damped steps, as the Born charges had missed their sum rule) (98 atoms): 1,766 s on 16 vCPUs (AMD EPYC).", "melt and quench on the learned potential PET-MAD-S 1.6 (100 atoms): 4,331 s on 4 vCPUs (Intel Xeon)."]}